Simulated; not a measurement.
{"formula": "Mg2AsPO7", "space_group": "Cm", "property": "dielectric response", "method": {"name": "r²SCAN perturbation theory, at 0 K", "program": "dft", "known_error": "In our tests against measurements, in r²SCAN, electronic permittivities of main-group and closed-shell compounds were typically 4% too high (65 crystals)."}, "notes": ["The indices and the reflectance, at normal incidence, hold well below the gap and above the vibrations, and the polarisability is by Clausius and Mossotti's relation. A single permittivity is a mean over directions, and the single index and the reflectance follow from the mean electronic permittivity. The principal indices are listed lowest first, and the birefringence is their spread.", "Tensors have x along a and y in the plane of a and b, and a Born tensor is that of the atom at its site's listed position, with a row for each direction of the field. An element's sites are numbered in the structure's order.", "The listed frequencies are harmonic, at Γ and transverse, with each degenerate set given once, and a negative one is imaginary. Stability away from Γ wasn't calculated.", "The remaining notes are on the crystal's structure and ground state.", "The gap in r²SCAN is typically 20 to 30% too narrow, by our tests."], "caution": "Some of these results are doubtful; see the notes after them.", "values": {"static_permittivity": null, "electronic_permittivity": 2.8, "ionic_permittivity": null, "refractive_index": 1.67, "principal_refractive_indices": [1.657, 1.663, 1.701], "birefringence": 0.044, "reflectance_below_the_gap": 0.064, "electronic_polarisability_Å3_per_formula_unit": 11.0, "static_permittivity_tensor": null, "electronic_permittivity_tensor": [[2.89, 0, -0.02], [0, 2.75, 0], [-0.02, 0, 2.77]], "born_charges_e": [{"site": "Mg", "mean": 2.24, "tensor": [[2.16, -0.01, 0.01], [-0.14, 2.26, 0.01], [0.04, -0.09, 2.31]]}, {"site": "As", "mean": 3.83, "tensor": [[4.81, 0, -0.14], [0, 3.31, 0], [-0.21, 0, 3.37]]}, {"site": "P", "mean": 3.78, "tensor": [[4.34, 0, -0.25], [0, 3.5, 0], [-0.12, 0, 3.5]]}, {"site": "O1", "mean": -1.65, "tensor": [[-1.55, 0, -0.32], [0, -1.35, 0], [-0.27, 0, -2.06]]}, {"site": "O2", "mean": -2.01, "tensor": [[-3.83, 0, 0.91], [0, -0.98, 0], [0.78, 0, -1.21]]}, {"site": "O3", "mean": -1.83, "tensor": [[-2.11, 0, -0.62], [0, -1.31, 0], [-0.43, 0, -2.06]]}, {"site": "O4", "mean": -1.69, "tensor": [[-1.46, 0.06, 0.12], [0.03, -2.03, -0.58], [0.05, -0.61, -1.59]]}, {"site": "O5", "mean": -1.61, "tensor": [[-1.53, -0.03, 0.07], [-0.05, -1.81, -0.43], [0.04, -0.42, -1.49]]}], "infrared_active_frequencies_cm-1": [-23, 137, 179, 211, 220, 235, 237, 247, 269, 338, 339, 344, 368, 374, 389, 413, 438, 463, 479, 488, 538, 563, 646, 851, 883, 897, 985, 1051, 1080, 1094], "permittivity_that_each_adds": null, "other_optical_frequencies_cm-1": [], "highest_polar_longitudinal_frequency_cm-1": 1162}, "structure": {"cell": {"a": 6.47, "b": 8.403, "c": 4.658, "beta": 103.44}, "sites": [["Mg", "4b", 0, 0.1895, 0], ["As", "2a", 0.2641, 0, 0.6014], ["P", "2a", 0.7204, 0, 0.4131], ["O", "2a", 0.1172, 0, 0.2572], ["O", "2a", 0.5204, 0, 0.5487], ["O", "2a", 0.8999, 0, 0.6963], ["O", "4b", 0.2201, 0.35, 0.2286], ["O", "4b", 0.2612, 0.1672, 0.7937]], "relaxed_in": "r²SCAN", "starting_structure": "a calculated one from the Open Quantum Materials Database"}, "ground_state": {"method": "r²SCAN", "program": "dft", "energy_above_hull_meV_per_atom": 7, "magnetic_order": "none"}, "notes_on_the_results": {"notes": ["The static permittivity is too unsure to count as a result. A polar vibration, at 23i cm⁻¹, is too near zero to tell whether the crystal would distort, since for such a vibration a real frequency under 31 cm⁻¹ can't be told from an imaginary one. From the electrons and the real vibrations alone, the static permittivity would be 5.76 along b, and from 6.87 to 12.1 in the plane of a and c, with a mean of 8.24. That leaves out a polar vibration that came out imaginary or at zero, so a real crystal's value may be far higher for a field along that vibration's dipole.", "The lowest optical vibration's kinetic energy is 86% O and 13% Mg, and the highest one's 58% O and 41% P.", "By site, the lowest vibration's kinetic energy is 56% O2, 20% O4 and 13% Mg."]}, "run_times": {"this_property": ["r²SCAN DFPT Γ-point phonons, permittivity and Born charges with their ground state (11 atoms, 80 k-points, further k-points of its own for the field's response): 28 s on 16 vCPUs (Intel Xeon)."]}}